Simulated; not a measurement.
{"formula": "Sr2IrO4", "space_group": "I4/mmm", "property": "phonon-limited electrical resistivity", "method": {"name": "An attempt at harmonic phonons and their coupling to the electrons by linear response in r²SCAN, without spin–orbit coupling", "program": "dft", "known_error": "In our tests, several metals that have been made had an imaginary phonon in PBEsol, and of the 48 that didn't, three had one in r²SCAN."}, "notes": ["The run wasn't on the structure given, but on the one to which it relaxes again in r²SCAN without moments.", "The remaining notes are on the crystal's structure and ground state.", "A real form can lie above another if it is made at high pressure or temperature. DFT can also misrank two forms, as r²SCAN puts rutile above anatase, and hcp Co above bcc.", "Without a U, r²SCAN can turn an insulating oxide or halide with moments into a metal.", "The magnetic orders were compared without spin–orbit coupling, which is strong on Ir, and can change which is lowest.", "r²SCAN can give a metal moments that are too large, or that the real one lacks, and can choose the wrong order."], "caution": "The crystal's structure or ground state is in some doubt; see the notes after the results.", "structure": {"cell": {"a": 3.913, "c": 12.656}, "sites": [["Sr", "4e", 0, 0, 0.354], ["Ir", "2a", 0, 0, 0], ["O", "4c", 0, 0.5, 0], ["O", "4e", 0, 0, 0.1626]], "relaxed_in": "r²SCAN", "starting_structure": "a calculated one from the Materials Project"}, "values": {"resistivity_300K_microohm_cm": null}, "ground_state": {"method": "r²SCAN", "program": "dft", "energy_above_hull_meV_per_atom": 26, "magnetic_order": "ferromagnetic", "kind_of_order_is_decided_in_this_method": false}, "notes_on_the_results": {"notes": ["No value is given. The ground state has moments, which a run in PBEsol didn't keep, and this calculation is of the crystal without them.", "In r²SCAN it has an imaginary harmonic phonon, of 17.1i meV at q = (0.5, 0.5, 0) in the reciprocal axes of the cell that is given. The crystal may distort, or be held by its atoms' own motion, or the functional may be wrong. In that phonon, O has 100% of the atoms' mean square displacement. That displacement is 100% in the plane of a and b. Of the mean square motion between O and its nearest neighbours (Ir), nearly all is across the bonds.", "The remaining notes are on the crystal's structure and ground state.", "Another structure of this formula, a measured one (COD 1521812) in space group I4_1/acd, lies 19 meV per atom below the crystal.", "The magnetic order is undecided, since the lowest states are too close to rank with confidence.", "Spin–orbit coupling takes the ground state's density of states at the Fermi level from 0.30 to 0.36 per eV per atom.", "Spin–orbit coupling takes the ground state's largest spin moment from 0.42 to 0.13 μB."]}, "run_times": {"this_property": ["r²SCAN single point, 2 runs (7 atoms): 6 s (100 k-points) and 9 s (972 k-points) on 4 vCPUs (AMD EPYC).", "r²SCAN relaxation (7 atoms, 400 k-points, 5 steps): 14 s on 4 vCPUs (AMD EPYC).", "r²SCAN DFPT electron–phonon coupling with its ground state, Boltzmann resistivity and Eliashberg equations, stopped early after an imaginary phonon (7 atoms, 432 k-points, 16-point q-mesh): 61 s on 60 vCPUs (Intel Xeon).", "Together these used 63 vCPU-minutes."]}}